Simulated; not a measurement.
{"material": "amorphous Hf₀.₉Al₀.₁O₁.₉₅ on monolayer WSe₂", "family": "amorphous insulators on monolayer channels", "design": {"channel": "WSe2", "host": "Hf", "guest": "Al", "share": 0.1, "nitrogen": 0}, "what": "one periodic stack of amorphous Hf₀.₉Al₀.₁O₁.₉₅ and monolayer WSe₂, with two interfaces", "formula": "Al4Hf36W12H8O82Se24", "method": "A stack is periodic, with one perfect trigonal prismatic sheet of 12 formula units between the two faces of a film of the insulator. The film was melted and quenched alone by the learned potential PET-MAD, with every mass set to 25 u, and four hydrogens on each face, which extra anions balance (two H₂O in an oxide). Restraints kept it within 21 Å, the anions apart, and each hydrogen on an anion near its face. That potential, with D3's dispersion, laid the sheet on the film and set the stack's height. Then r²SCAN+rVV10 relaxed its atoms for up to about eight steps at Γ, and r²SCAN at one other k-point lined up the sheet and the film's middle by the potentials at their atoms. The insulator's edges are medians over 6 cells of the glass alone, which PET-MAD quenched and r²SCAN relaxed. They are from PBE0 with 1/ε∞ of exact exchange, in one snapshot of PET-MAD's zero-point and 300 K vibrations. The sheet is cut from the 2H crystal, as r²SCAN+rVV10 relaxes that. Its edges are the free sheet's in HSE06, each moved as spin–orbit coupling moves r²SCAN's. The code is our DFT code, but for the crystal, the spin–orbit shifts and the glass's ε∞, which are VASP's.", "check_against_measurements": {"summary": "This method failed its check, against 20 barriers for holes by photoemission on MoS₂ and WS₂ of one or more layers. A change of insulator was 1.31 eV off (root mean square), where 0.5 was allowed and predicting no change gives 1.28. The values were 1.0 eV off, and the worst, one each of TiO₂ and ZnO, 2.5 eV. Three changes of channel on silica were 0.95 eV off, against 0.57. Six conduction edges by internal photoemission were from 0.4 eV too low to 1.4 eV too high. These figures are from before hydrogen was tethered to the anions in the melt. The channel's gap, which the barrier for electrons subtracts, is unchecked, as are the density, the permittivity and the bonds.", "properties": {}}, "caveats": ["The barriers rest on the dipoles of the film's faces, which the potential and the assumed amount of hydrogen set, and the standard errors leave that out. The potential feels no long-range field, and nothing keeps a film unpolarised. So a stack's barriers are for the film's middle, between faces whose own can differ by 2 eV. An insulator that is grown on a sheet may meet it quite differently, and its screening of the sheet's gap isn't included.", "A stack has a gap if r²SCAN gives it over 0.3 eV at its one k-point. The others are averaged in, and the mean is unsound if they are the majority.", "By our own rule, a cell is partly crystallised if its cations' strongest Bragg peak is over half a perfect crystal's. Glassy ones have 0.15 to 0.4 of it, and some lie between.", "The hybrid's gaps of these glasses can miss those of real films by about 2 eV either way. Silica's is 9.9 eV against a measured 8.9 (Afanas'ev and Stesmans, 2000).", "The quick quench leaves defects in some films, such as molecules of water, or silicon with under four anions."], "this_stack": {"electron_barrier_ev": 1.329, "hole_barrier_ev": 2.973, "r2scan_gap_at_one_k_point_ev": 2.234}, "mean_of_all_stacks": {"electron_barrier_ev": 1.352, "hole_barrier_ev": 2.952, "percent_with_a_gap": 100.0}, "partly_crystallised": false, "strongest_bragg_peak_of_the_cations": 0.363, "closest_pair_across_without_hydrogen": {"atoms": "Se–Al", "angstrom": 2.66}, "hydrogens_on_no_anion": 0, "oxygens_with_two_or_more_hydrogens": 1, "quench_ps": 13.8, "structure_from_learned_potential": {"lattice_angstrom": [[11.424, 0.0, 0.0], [-5.712, 9.894, 0.0], [0.0, 0.0, 23.243]], "sites_fractional": [["W", 0.1694, 0.6971, 0.0729], ["Se", 0.8374, 0.3643, 0.0014], ["Se", 0.8364, 0.3643, 0.1453], ["W", 0.3397, 0.0304, 0.0718], ["Se", 0.0035, 0.697, 0.001], ["Se", 0.0038, 0.698, 0.1447], ["W", 0.1712, 0.2, 0.0721], ["Se", 0.8377, 0.8651, 0.0014], ["Se", 0.8379, 0.864, 0.1446], ["W", 0.337, 0.5324, 0.0716], ["Se", 0.0026, 0.1974, 0.0014], ["Se", 0.0051, 0.1976, 0.1448], ["W", 0.5036, 0.8634, 0.0728], ["Se", 0.167, 0.5296, 0.0023], ["Se", 0.1711, 0.5311, 0.1443], ["W", 0.5043, 0.3648, 0.0721], ["Se", 0.171, 0.0306, 0.0011], ["Se", 0.1729, 0.0323, 0.1418], ["W", 0.6713, 0.698, 0.0727], ["Se", 0.3375, 0.3651, 0.0002], ["Se", 0.3374, 0.3673, 0.1423], ["W", 0.8374, 0.0309, 0.0735], ["Se", 0.5051, 0.6986, 0.0005], ["Se", 0.5034, 0.6965, 0.1441], ["W", 0.6715, 0.1981, 0.0731], ["Se", 0.3368, 0.8623, 0.0008], ["Se", 0.3372, 0.8635, 0.1438], ["W", 0.8373, 0.5309, 0.0732], ["Se", 0.5058, 0.1979, 0.0007], ["Se", 0.5045, 0.1978, 0.1433], ["W", 0.0031, 0.8628, 0.0727], ["Se", 0.6718, 0.5317, 0.0011], ["Se", 0.6694, 0.5303, 0.1443], ["W", 0.0023, 0.3636, 0.0737], ["Se", 0.6703, 0.0312, 0.0025], ["Se", 0.6699, 0.0303, 0.1449], ["Al", 0.2492, 0.0685, 0.2535], ["O", 0.0954, 0.2944, 0.5758], ["O", 0.2461, 0.3784, 0.4679], ["O", 0.5705, 0.7262, 0.8392], ["Hf", 0.17, 0.0841, 0.7781], ["O", 0.3927, 0.4833, 0.7902], ["Hf", 0.7776, 0.5182, 0.6698], ["O", 0.1557, 0.5595, 0.3999], ["O", 0.0476, 0.3555, 0.3285], ["Hf", 0.0266, 0.6934, 0.4771], ["O", 0.1076, 0.1999, 0.3897], ["Hf", 0.9281, 0.1636, 0.7563], ["O", 0.4759, 0.7929, 0.6246], ["O", 0.4853, 0.1204, 0.5298], ["O", 0.2199, 0.1188, 0.5166], ["Hf", 0.1495, 0.8303, 0.6481], ["O", 0.4186, 0.8419, 0.8241], ["O", 0.4079, 0.5147, 0.6541], ["O", 0.4648, 0.8139, 0.4859], ["O", 0.0695, 0.1744, 0.8067], ["Al", 0.6881, 0.261, 0.3494], ["Hf", 0.8878, 0.3463, 0.4767], ["O", 0.9939, 0.9247, 0.7667], ["O", 0.2132, 0.5987, 0.7564], ["O", 0.2629, 0.1245, 0.3302], ["O", 0.6164, 0.8802, 0.2925], ["O", 0.311, 0.9525, 0.2701], ["O", 0.3017, 0.0037, 0.6101], ["O", 0.7483, 0.6473, 0.6103], ["Hf", 0.5255, 0.2531, 0.454], ["Al", 0.1439, 0.8225, 0.2912], ["Hf", 0.6743, 0.2068, 0.7356], ["O", 0.683, 0.3952, 0.5966], ["O", 0.2413, 0.5442, 0.8812], ["O", 0.433, 0.8752, 0.3635], ["O", 0.6696, 0.3837, 0.3979], ["O", 0.8055, 0.42, 0.3035], ["O", 0.1684, 0.4619, 0.6609], ["O", 0.5802, 0.1143, 0.4002], ["O", 0.7515, 0.1376, 0.7989], ["O", 0.9952, 0.983, 0.4393], ["O", 0.6176, 0.5079, 0.3014], ["O", 0.7247, 0.646, 0.7296], ["Hf", 0.5418, 0.4645, 0.5917], ["O", 0.9995, 0.8815, 0.6438], ["Hf", 0.5189, 0.5476, 0.7273], ["O", 0.3615, 0.2838, 0.6083], ["O", 0.9751, 0.6766, 0.7008], ["Hf", 0.2819, 0.9918, 0.5212], ["O", 0.0811, 0.6519, 0.2847], ["Hf", 0.0031, 0.5073, 0.3416], ["O", 0.7368, 0.1343, 0.3213], ["O", 0.9344, 0.2041, 0.46], ["O", 0.2275, 0.8084, 0.4705], ["Hf", 0.7438, 0.5729, 0.3655], ["O", 0.5221, 0.2088, 0.3166], ["O", 0.8786, 0.7334, 0.4888], ["O", 0.8681, 0.2761, 0.5659], ["O", 0.7757, 0.4109, 0.7422], ["Hf", 0.3336, 0.735, 0.4229], ["Hf", 0.4576, 0.4983, 0.4606], ["O", 0.5612, 0.4154, 0.6819], ["O", 0.6741, 0.0199, 0.5843], ["O", 0.1625, 0.8745, 0.3652], ["O", 0.7855, 0.9015, 0.6371], ["O", 0.2878, 0.8162, 0.7038], ["Hf", 0.5667, 0.8057, 0.5485], ["Hf", 0.8994, 0.1244, 0.605], ["O", 0.8569, 0.3246, 0.3914], ["Hf", 0.3586, 0.9535, 0.7714], ["O", 0.0811, 0.8211, 0.5539], ["Hf", 0.891, 0.8285, 0.5675], ["O", 0.4301, 0.3525, 0.4023], ["Hf", 0.9088, 0.1735, 0.369], ["O", 0.0011, 0.5864, 0.8295], ["O", 0.8718, 0.7878, 0.3618], ["O", 0.7056, 0.2927, 0.4945], ["O", 0.5504, 0.9834, 0.7378], ["O", 0.0775, 0.9284, 0.2684], ["O", 0.6478, 0.63, 0.422], ["O", 0.4801, 0.1592, 0.7542], ["O", 0.0113, 0.527, 0.5161], ["O", 0.3561, 0.2352, 0.2346], ["Al", 0.6175, 0.9904, 0.3634], ["O", 0.3493, 0.0773, 0.4361], ["Hf", 0.0999, 0.1773, 0.4857], ["O", 0.9652, 0.0357, 0.5515], ["Hf", 0.2214, 0.4105, 0.377], ["Hf", 0.6356, 0.931, 0.6738], ["Hf", 0.797, 0.8347, 0.4332], ["O", 0.9336, 0.5914, 0.4027], ["O", 0.2366, 0.9969, 0.7123], ["O", 0.4944, 0.7216, 0.7291], ["Hf", 0.4367, 0.3382, 0.3083], ["O", 0.2597, 0.0084, 0.8253], ["Hf", 0.6563, 0.2045, 0.5766], ["O", 0.728, 0.9678, 0.8839], ["Hf", 0.2198, 0.317, 0.6485], ["Hf", 0.0676, 0.9927, 0.3566], ["O", 0.9185, 0.4578, 0.6513], ["Hf", 0.3569, 0.6304, 0.8148], ["Hf", 0.8633, 0.8332, 0.7082], ["O", 0.9414, 0.0493, 0.3125], ["O", 0.3233, 0.4251, 0.3099], ["O", 0.7596, 0.9309, 0.7454], ["O", 0.5018, 0.5992, 0.5417], ["Hf", 0.3803, 0.0325, 0.3561], ["Hf", 0.3146, 0.6597, 0.6763], ["O", 0.5198, 0.3888, 0.5102], ["O", 0.7392, 0.8382, 0.5167], ["O", 0.5697, 0.167, 0.655], ["O", 0.7389, 0.9654, 0.4003], ["Hf", 0.6282, 0.9228, 0.8105], ["O", 0.1779, 0.6693, 0.6151], ["O", 0.0227, 0.1659, 0.6763], ["O", 0.976, 0.3487, 0.7544], ["Hf", 0.3909, 0.1668, 0.6702], ["O", 0.2769, 0.2377, 0.715], ["O", 0.7811, 0.1386, 0.6807], ["O", 0.394, 0.5998, 0.4076], ["Hf", 0.0008, 0.5299, 0.7515], ["Hf", 0.0482, 0.4659, 0.5982], ["H", 0.8729, 0.9823, 0.2879], ["H", 0.5475, 0.7863, 0.289], ["H", 0.7826, 0.4307, 0.2648], ["H", 0.6158, 0.9249, 0.257], ["H", 0.0582, 0.5868, 0.8601], ["H", 0.7883, 0.0607, 0.8936], ["H", 0.6043, 0.7238, 0.8769], ["H", 0.1964, 0.4483, 0.8877]]}, "structure_after_r2scan": {"lattice_angstrom": [[11.424, 0.0, 0.0], [-5.712, 9.894, 0.0], [0.0, 0.0, 23.243]], "sites_fractional": [["W", 0.2059, 0.7421, 0.0724], ["Se", 0.8731, 0.4077, 0.0006], ["Se", 0.8721, 0.4079, 0.1447], ["W", 0.3751, 0.0741, 0.0715], ["Se", 0.0386, 0.7395, 0.9996], ["Se", 0.0386, 0.7408, 0.144], ["W", 0.2064, 0.2429, 0.0722], ["Se", 0.8716, 0.9076, 0.9994], ["Se", 0.8717, 0.9067, 0.1441], ["W", 0.3721, 0.5742, 0.0718], ["Se", 0.0396, 0.242, 0.0004], ["Se", 0.0396, 0.2406, 0.1448], ["W", 0.539, 0.907, 0.0713], ["Se", 0.2043, 0.575, 0.0015], ["Se", 0.2064, 0.5752, 0.1445], ["W", 0.5376, 0.4067, 0.0721], ["Se", 0.2057, 0.074, 0.0006], ["Se", 0.2036, 0.0702, 0.1408], ["W", 0.7059, 0.7414, 0.0717], ["Se", 0.3719, 0.4078, 0.9997], ["Se", 0.3724, 0.4092, 0.1439], ["W", 0.8736, 0.0742, 0.0722], ["Se", 0.5386, 0.7402, 0.9996], ["Se", 0.5389, 0.7407, 0.1435], ["W", 0.7058, 0.2422, 0.0725], ["Se", 0.3725, 0.9069, 0.9993], ["Se", 0.3746, 0.9076, 0.1435], ["W", 0.8727, 0.5741, 0.0722], ["Se", 0.5399, 0.2415, 0.9998], ["Se", 0.5392, 0.2411, 0.1441], ["W", 0.0356, 0.9041, 0.0712], ["Se", 0.7056, 0.5738, 0.0003], ["Se", 0.705, 0.574, 0.1438], ["W", 0.0388, 0.4073, 0.073], ["Se", 0.7067, 0.0764, 0.0011], ["Se", 0.7056, 0.0736, 0.1438], ["Al", 0.2449, 0.0679, 0.2535], ["O", 0.0865, 0.2791, 0.5756], ["O", 0.2392, 0.3692, 0.4695], ["O", 0.5526, 0.7007, 0.8384], ["Hf", 0.1606, 0.0689, 0.7786], ["O", 0.3755, 0.465, 0.7872], ["Hf", 0.7658, 0.502, 0.6708], ["O", 0.1505, 0.5541, 0.3997], ["O", 0.04, 0.3475, 0.3297], ["Hf", 0.019, 0.6821, 0.478], ["O", 0.1012, 0.1928, 0.3911], ["Hf", 0.915, 0.1443, 0.7573], ["O", 0.4652, 0.7784, 0.6242], ["O", 0.4751, 0.1102, 0.5308], ["O", 0.208, 0.104, 0.5166], ["Hf", 0.1392, 0.8167, 0.648], ["O", 0.403, 0.819, 0.8231], ["O", 0.3979, 0.5016, 0.654], ["O", 0.4562, 0.8073, 0.4869], ["O", 0.0587, 0.1585, 0.8068], ["Al", 0.6822, 0.2551, 0.3506], ["Hf", 0.878, 0.3346, 0.4775], ["O", 0.985, 0.9106, 0.7658], ["O", 0.2014, 0.5806, 0.7556], ["O", 0.258, 0.1213, 0.3307], ["O", 0.6081, 0.8829, 0.2901], ["O", 0.304, 0.9491, 0.2698], ["O", 0.2926, 0.9897, 0.6103], ["O", 0.7386, 0.634, 0.6104], ["Hf", 0.5172, 0.243, 0.4543], ["Al", 0.1361, 0.8184, 0.2895], ["Hf", 0.6637, 0.1889, 0.7368], ["O", 0.6747, 0.3814, 0.5973], ["O", 0.2233, 0.5041, 0.881], ["O", 0.4257, 0.8676, 0.3637], ["O", 0.6646, 0.3767, 0.3998], ["O", 0.7987, 0.4129, 0.3048], ["O", 0.1584, 0.4464, 0.6609], ["O", 0.573, 0.1064, 0.4001], ["O", 0.7364, 0.115, 0.7999], ["O", 0.9852, 0.9762, 0.439], ["O", 0.6141, 0.502, 0.3024], ["O", 0.714, 0.6299, 0.7295], ["Hf", 0.5331, 0.4531, 0.5917], ["O", 0.9922, 0.8718, 0.6433], ["Hf", 0.5085, 0.5344, 0.7272], ["O", 0.352, 0.27, 0.6086], ["O", 0.9626, 0.664, 0.6997], ["Hf", 0.2735, 0.98, 0.5213], ["O", 0.0725, 0.6468, 0.2856], ["Hf", 0.9972, 0.501, 0.3416], ["O", 0.7315, 0.13, 0.322], ["O", 0.9254, 0.1933, 0.4608], ["O", 0.2182, 0.7983, 0.4697], ["Hf", 0.7387, 0.5659, 0.3666], ["O", 0.5161, 0.2037, 0.3183], ["O", 0.8737, 0.7266, 0.4883], ["O", 0.8591, 0.2637, 0.5675], ["O", 0.7622, 0.3932, 0.7413], ["Hf", 0.328, 0.7279, 0.4229], ["Hf", 0.4513, 0.4887, 0.4612], ["O", 0.5496, 0.4008, 0.6817], ["O", 0.6644, 0.0064, 0.5848], ["O", 0.1556, 0.869, 0.3641], ["O", 0.7763, 0.8875, 0.6373], ["O", 0.276, 0.7995, 0.7038], ["Hf", 0.5581, 0.7951, 0.5483], ["Hf", 0.8886, 0.1097, 0.606], ["O", 0.8509, 0.3177, 0.3926], ["Hf", 0.3469, 0.9357, 0.7717], ["O", 0.0721, 0.8065, 0.5549], ["Hf", 0.8819, 0.8162, 0.5676], ["O", 0.4243, 0.3428, 0.404], ["Hf", 0.9017, 0.1662, 0.3696], ["O", 0.9843, 0.5752, 0.8248], ["O", 0.8649, 0.7796, 0.3621], ["O", 0.6959, 0.278, 0.4952], ["O", 0.5384, 0.9661, 0.7379], ["O", 0.0729, 0.9281, 0.2678], ["O", 0.6412, 0.621, 0.4233], ["O", 0.4697, 0.1425, 0.7546], ["O", 0.0011, 0.5148, 0.517], ["O", 0.3548, 0.2349, 0.2352], ["Al", 0.6102, 0.9833, 0.3629], ["O", 0.3411, 0.067, 0.4362], ["Hf", 0.0912, 0.1682, 0.4871], ["O", 0.9548, 0.0224, 0.5521], ["Hf", 0.2134, 0.4032, 0.3785], ["Hf", 0.6242, 0.913, 0.6745], ["Hf", 0.7893, 0.8268, 0.433], ["O", 0.9276, 0.5833, 0.4032], ["O", 0.2267, 0.9816, 0.7126], ["O", 0.4885, 0.7102, 0.7279], ["Hf", 0.4323, 0.334, 0.3088], ["O", 0.2495, 0.9923, 0.8255], ["Hf", 0.6462, 0.1906, 0.5772], ["O", 0.7075, 0.9415, 0.8841], ["Hf", 0.2099, 0.3016, 0.6487], ["Hf", 0.0625, 0.9876, 0.3569], ["O", 0.9124, 0.4453, 0.6534], ["Hf", 0.3361, 0.605, 0.8171], ["Hf", 0.8547, 0.8162, 0.7077], ["O", 0.9354, 0.0432, 0.3128], ["O", 0.3171, 0.4194, 0.3124], ["O", 0.7501, 0.9137, 0.7458], ["O", 0.4945, 0.5889, 0.5422], ["Hf", 0.3729, 0.0254, 0.3555], ["Hf", 0.3047, 0.6448, 0.6759], ["O", 0.5124, 0.3781, 0.5111], ["O", 0.7305, 0.8274, 0.5166], ["O", 0.5604, 0.1531, 0.6555], ["O", 0.7295, 0.9562, 0.4003], ["Hf", 0.612, 0.8982, 0.81], ["O", 0.1685, 0.6545, 0.6152], ["O", 0.012, 0.1523, 0.677], ["O", 0.9588, 0.3292, 0.7563], ["Hf", 0.3818, 0.1524, 0.6705], ["O", 0.2653, 0.2207, 0.7149], ["O", 0.7699, 0.1213, 0.6817], ["O", 0.3872, 0.5917, 0.4097], ["Hf", 0.9906, 0.5123, 0.7499], ["Hf", 0.0387, 0.4517, 0.5987], ["H", 0.8755, 0.9797, 0.2847], ["H", 0.532, 0.7969, 0.2788], ["H", 0.7745, 0.4239, 0.2662], ["H", 0.6333, 0.9433, 0.2573], ["H", 0.9746, 0.5681, 0.8658], ["H", 0.7692, 0.0339, 0.8944], ["H", 0.5903, 0.697, 0.875], ["H", 0.177, 0.407, 0.8852]]}, "definitions": "The barrier for holes is the channel's valence edge less the insulator's, and that for electrons is the insulator's conduction edge less the channel's. By our own rule, the glass's valence edge passes over one filled level for every 20 anions, which in oxides usually puts it 0.2 to 0.7 eV under the highest, and with nitrogen can put it further. Its conduction edge passes over up to as many empty levels that are spread over fewer than ten atoms.", "run_times": ["r²SCAN and HSE06 on the channel in our DFT code, 2 runs (3 to 12 atoms): 24 to 45 s each on 16 vCPUs (AMD EPYC, Intel Xeon).", "melt, quench and vibrations of the glass with PET-MAD, 6 runs (103 atoms): 2,058 to 2,235 s each on 4 vCPUs (AMD EPYC).", "r²SCAN relaxation of the glass in our DFT code, 6 runs (103 atoms): 117 to 565 s each on 16 vCPUs (AMD EPYC, Intel Xeon).", "levels of the glass in our DFT code, once with HSE06 and twice with dielectric-dependent PBE0, 6 runs (103 atoms): 446 to 1,844 s each on 16 vCPUs (AMD EPYC, Intel Xeon).", "melt and quench of the film with PET-MAD, 16 runs (130 atoms): 1,021 to 3,167 s each on 4 vCPUs (AMD EPYC, Intel Xeon).", "relaxation of the sheet on the film with PET-MAD and D3, 16 runs (166 atoms): 396 to 770 s each on 4 vCPUs (AMD EPYC, Intel Xeon).", "r²SCAN+rVV10 relaxation of the stack in our DFT code, 16 runs (166 atoms): 118 to 363 s each on 16 vCPUs (AMD EPYC, Intel Xeon)."]}